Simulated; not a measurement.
{"series": "On fluorinated wurtzite ZnO(10-10), with 11.9 F per nm², one Zn atom takes 1 of an anionic ligand in exchange for the surface's halide", "what_changes": "the ligand", "about": "These values are gathered from the members' own records, and the series may have further members that aren't given here. A pair of members is compared in the methods that have both. The methods disagree on it if two put it in opposite orders, each by more than any stated margin, and it's otherwise too close to tell if one is within that margin. Signs are counted likewise. A percentage is null where the mean size is within the margin. Agreement between methods doesn't show that they're right.", "quantities": [{"quantity": "the energy to take up the last ligand from its acid, in eV", "methods_and_checks": ["A model of a step in thermal atomic layer etching. Materials and reagents are varied systematically, so this pair needn't be a known or workable etch. Each value is the energy of its equation's right side less the left, so a large positive one is a very unfavourable step. What isn't in square brackets is a gas. Each gas is the one written molecule, though some would condense or form dimers, as those of Al and Ga do strongly. Plane-wave PAW DFT, with no zero-point terms. Learned potentials proposed the structures, r²SCAN+rVV10 converged them, and any other method is a single point on those. RPBE has no dispersion term, so can put a state that dispersion binds, as it does a large adsorbed molecule, far too high. This sort missed our check against the temperatures at which chlorosilanes and TiCl₄ begin to etch fluoride powders, which tests only an order. Over 17 cases, the energy of an atom's whole removal from one flat face in r²SCAN+rVV10 put 28 of 38 like pairs (74%) in the measured order, where the mark was 75% and chance gives 50%. Those cases rest on seven slabs, and no other ligand or sort of surface was tested. With two or more ligands on the atom, one search alone can miss a far lower form. "], "members": [{"member": "Br", "note": "[surface] + HBr → [Zn with 1 Br] + HF. The whole face can rebuild to a lower form.", "r²SCAN+rVV10": -0.77, "HSE06-D3(BJ)": -0.93, "rev-vdW-DF2": -0.72, "ωB97M-V": -0.76}, {"member": "CF₃COO", "note": "[surface] + CF₃COOH → [Zn with 1 CF₃COO] + HF. With 1 CF₃COO, 1 of the surface's own O has changed site. That state's energy includes this, on which the methods can differ much. With 1 CF₃COO, the Zn atom has moved 4.9 Å from its site, and is already partly removed. The whole face can rebuild to a lower form.", "r²SCAN+rVV10": -0.7, "HSE06-D3(BJ)": -0.5, "rev-vdW-DF2": -0.26, "ωB97M-V": -0.64}, {"member": "CH₃", "note": "[surface] + CH₄ → [Zn with 1 CH₃] + HF. With 1 CH₃, 1 of the surface's own O has changed site. That state's energy includes this, on which the methods can differ much. With 1 CH₃, the Zn atom has moved 4.5 Å from its site, and is already partly removed. The whole face can rebuild to a lower form.", "r²SCAN+rVV10": 1.29, "HSE06-D3(BJ)": 1.24, "rev-vdW-DF2": 1.14, "RPBE": 1.12}, {"member": "CH₃COO", "note": "[surface] + CH₃COOH → [Zn with 1 CH₃COO] + HF. With 1 CH₃COO, 1 of the surface's own O has changed site. That state's energy includes this, on which the methods can differ much. With 1 CH₃COO, the Zn atom has moved 4.7 Å from its site, and is already partly removed. The whole face can rebuild to a lower form.", "r²SCAN+rVV10": -0.81, "HSE06-D3(BJ)": -0.73, "rev-vdW-DF2": -0.6, "RPBE": -0.03}, {"member": "Cl", "note": "[surface] + HCl → [Zn with 1 Cl] + HF. The whole face can rebuild to a lower form.", "r²SCAN+rVV10": -0.58, "HSE06-D3(BJ)": -0.7, "RPBE": -0.37, "ωB97M-V": -0.57}, {"member": "C₂H₅", "note": "[surface] + C₂H₆ → [Zn with 1 C₂H₅] + HF. With 1 C₂H₅, 1 of the surface's own O has changed site. That state's energy includes this, on which the methods can differ much. With 1 C₂H₅, the Zn atom has moved 4.5 Å from its site, and is already partly removed. The whole face can rebuild to a lower form.", "r²SCAN+rVV10": 1.33, "HSE06-D3(BJ)": 1.31, "rev-vdW-DF2": 1.16, "RPBE": 1.21}, {"member": "H", "note": "[surface] + H₂ → [Zn with 1 H] + HF. With 1 H, 1 of the surface's own O has changed site. That state's energy includes this, on which the methods can differ much. With 1 H, the Zn atom has moved 4.3 Å from its site, and is already partly removed. By a learned potential, the surface with 1 H on its Zn atom and 1 F fewer is metastable by about 0.7 eV. The whole face can rebuild to a lower form.", "r²SCAN+rVV10": 0.84, "HSE06-D3(BJ)": 0.69, "rev-vdW-DF2": 0.77, "RPBE": 0.5}, {"member": "HCOO", "note": "[surface] + HCOOH → [Zn with 1 HCOO] + HF. With 1 HCOO, 1 of the surface's own O has changed site. That state's energy includes this, on which the methods can differ much. With 1 HCOO, the Zn atom has moved 4.7 Å from its site, and is already partly removed. The whole face can rebuild to a lower form.", "r²SCAN+rVV10": -0.69, "HSE06-D3(BJ)": -0.6, "rev-vdW-DF2": -0.48, "RPBE": 0.01, "ωB97M-V": -0.7}, {"member": "I", "note": "[surface] + HI → [Zn with 1 I] + HF. The whole face can rebuild to a lower form.", "r²SCAN+rVV10": -0.89, "HSE06-D3(BJ)": -1.11, "ωB97M-V": -0.87}, {"member": "Me₂amd", "note": "[surface] + H(Me₂amd) → [Zn with 1 Me₂amd] + HF. With 1 Me₂amd, 1 of the surface's own O has changed site. That state's energy includes this, on which the methods can differ much. With 1 Me₂amd, the Zn atom has moved 4.6 Å from its site, and is already partly removed. Me₂amd is N,N'-dimethylacetamidinate. The whole face can rebuild to a lower form.", "r²SCAN+rVV10": -0.76, "HSE06-D3(BJ)": -0.68, "rev-vdW-DF2": -0.6, "RPBE": 0.37, "ωB97M-V": -0.75}, {"member": "NH₂", "note": "[surface] + NH₃ → [Zn with 1 NH₂] + HF. The whole face can rebuild to a lower form.", "r²SCAN+rVV10": 0.0, "HSE06-D3(BJ)": -0.09, "rev-vdW-DF2": -0.13, "RPBE": 0.02, "ωB97M-V": -0.02}, {"member": "NMe₂", "note": "[surface] + HNMe₂ → [Zn with 1 NMe₂] + HF. With 1 NMe₂, 1 of the surface's own O has changed site. That state's energy includes this, on which the methods can differ much. NMe₂ is dimethylamide. The whole face can rebuild to a lower form.", "r²SCAN+rVV10": -0.06, "HSE06-D3(BJ)": 0.05, "rev-vdW-DF2": -0.01, "ωB97M-V": -0.11}, {"member": "OCH₃", "note": "[surface] + CH₃OH → [Zn with 1 OCH₃] + HF. The whole face can rebuild to a lower form.", "r²SCAN+rVV10": -0.04, "HSE06-D3(BJ)": -0.06, "rev-vdW-DF2": -0.09, "RPBE": 0.19, "ωB97M-V": -0.07}, {"member": "OH", "note": "[surface] + H₂O → [Zn with 1 OH] + HF. The whole face can rebuild to a lower form.", "r²SCAN+rVV10": 0.01, "HSE06-D3(BJ)": -0.02, "rev-vdW-DF2": -0.03, "RPBE": 0.08, "ωB97M-V": -0.02}, {"member": "OiPr", "note": "[surface] + iPrOH → [Zn with 1 OiPr] + HF. OiPr is isopropoxide. The whole face can rebuild to a lower form.", "r²SCAN+rVV10": -0.3, "HSE06-D3(BJ)": -0.29, "rev-vdW-DF2": -0.29, "RPBE": 0.33, "ωB97M-V": -0.32}, {"member": "SCH₃", "note": "[surface] + CH₃SH → [Zn with 1 SCH₃] + HF. The whole face can rebuild to a lower form.", "r²SCAN+rVV10": -0.66, "HSE06-D3(BJ)": -0.81, "rev-vdW-DF2": -0.7, "RPBE": -0.36, "ωB97M-V": -0.6}, {"member": "acac", "note": "[surface] + Hacac → [Zn with 1 acac] + HF. With 1 acac, 1 of the surface's own O has changed site. That state's energy includes this, on which the methods can differ much. acac is acetylacetonate. The whole face can rebuild to a lower form.", "r²SCAN+rVV10": -1.22, "HSE06-D3(BJ)": -1.05, "rev-vdW-DF2": -0.88, "RPBE": 0.4, "ωB97M-V": -1.32}, {"member": "acnac", "note": "[surface] + Hacnac → [Zn with 1 acnac] + HF. With 1 acnac, 1 of the surface's own O has changed site. That state's energy includes this, on which the methods can differ much. With 1 acnac, the Zn atom has moved 4.7 Å from its site, and is already partly removed. acnac is 4-iminopent-2-en-2-olate. The whole face can rebuild to a lower form.", "r²SCAN+rVV10": -1.04, "rev-vdW-DF2": -0.64, "RPBE": 0.72, "ωB97M-V": -1.05}, {"member": "dmae", "note": "[surface] + Hdmae → [Zn with 1 dmae] + HF. With 1 dmae, 1 of the surface's own O has changed site. That state's energy includes this, on which the methods can differ much. With 1 dmae, the Zn atom has moved 4.4 Å from its site, and is already partly removed. dmae is 2-dimethylaminoethoxide. The whole face can rebuild to a lower form.", "r²SCAN+rVV10": -1.29, "HSE06-D3(BJ)": -1.03, "rev-vdW-DF2": -0.97, "ωB97M-V": -1.28}, {"member": "hfac", "note": "[surface] + Hhfac → [Zn with 1 hfac] + HF. With 1 hfac, 1 of the surface's own O has changed site. That state's energy includes this, on which the methods can differ much. hfac is hexafluoroacetylacetonate. The whole face can rebuild to a lower form.", "r²SCAN+rVV10": -0.71, "HSE06-D3(BJ)": -0.44, "rev-vdW-DF2": -0.3, "RPBE": 0.77, "ωB97M-V": -0.74}, {"member": "tfac", "note": "[surface] + Htfac → [Zn with 1 tfac] + HF. With 1 tfac, 1 of the surface's own O has changed site. That state's energy includes this, on which the methods can differ much. tfac is trifluoroacetylacetonate. The whole face can rebuild to a lower form.", "r²SCAN+rVV10": -0.95, "HSE06-D3(BJ)": -0.75, "rev-vdW-DF2": -0.59, "RPBE": 0.61, "ωB97M-V": -1.04}]}, {"quantity": "the energy for the atom to leave with its ligands, in eV", "methods_and_checks": ["A model of a step in thermal atomic layer etching. Materials and reagents are varied systematically, so this pair needn't be a known or workable etch. Each value is the energy of its equation's right side less the left, so a large positive one is a very unfavourable step. What isn't in square brackets is a gas. Each gas is the one written molecule, though some would condense or form dimers, as those of Al and Ga do strongly. Plane-wave PAW DFT, with no zero-point terms. Learned potentials proposed the structures, r²SCAN+rVV10 converged them, and any other method is a single point on those. RPBE has no dispersion term, so can put a state that dispersion binds, as it does a large adsorbed molecule, far too high. This sort missed our check against the temperatures at which chlorosilanes and TiCl₄ begin to etch fluoride powders, which tests only an order. Over 17 cases, the energy of an atom's whole removal from one flat face in r²SCAN+rVV10 put 28 of 38 like pairs (74%) in the measured order, where the mark was 75% and chance gives 50%. Those cases rest on seven slabs, and no other ligand or sort of surface was tested. With two or more ligands on the atom, one search alone can miss a far lower form. "], "members": [{"member": "Br", "note": "[Zn with 1 Br] → [vacancy] + ZnFBr. Around the vacancy, 1 of the surface's own O has changed site. That state's energy includes this, on which the methods can differ much. The whole face can rebuild to a lower form.", "r²SCAN+rVV10": 2.69, "HSE06-D3(BJ)": 2.6, "rev-vdW-DF2": 2.16, "RPBE": 1.1, "ωB97M-V": 2.57}, {"member": "CF₃COO", "note": "[Zn with 1 CF₃COO] → [vacancy] + ZnF(CF₃COO). With 1 CF₃COO, 1 of the surface's own O has changed site. That state's energy includes this, on which the methods can differ much. With 1 CF₃COO, the Zn atom has moved 4.9 Å from its site, and is already partly removed. Around the vacancy, 1 of the surface's own O has changed site. That state's energy includes this, on which the methods can differ much. The whole face can rebuild to a lower form.", "r²SCAN+rVV10": 3.33, "HSE06-D3(BJ)": 2.96, "rev-vdW-DF2": 2.43, "RPBE": 0.87, "ωB97M-V": 3.18}, {"member": "CH₃", "note": "[Zn with 1 CH₃] → [vacancy] + ZnF(CH₃). With 1 CH₃, 1 of the surface's own O has changed site. That state's energy includes this, on which the methods can differ much. With 1 CH₃, the Zn atom has moved 4.5 Å from its site, and is already partly removed. Around the vacancy, 1 of the surface's own O has changed site. That state's energy includes this, on which the methods can differ much. The whole face can rebuild to a lower form.", "r²SCAN+rVV10": 2.1, "HSE06-D3(BJ)": 1.9, "rev-vdW-DF2": 1.63, "RPBE": 0.86}, {"member": "CH₃COO", "note": "[Zn with 1 CH₃COO] → [vacancy] + ZnF(CH₃COO). With 1 CH₃COO, 1 of the surface's own O has changed site. That state's energy includes this, on which the methods can differ much. With 1 CH₃COO, the Zn atom has moved 4.7 Å from its site, and is already partly removed. Around the vacancy, 1 of the surface's own O has changed site. That state's energy includes this, on which the methods can differ much. The whole face can rebuild to a lower form.", "r²SCAN+rVV10": 3.36, "HSE06-D3(BJ)": 3.1, "rev-vdW-DF2": 2.68, "RPBE": 1.39, "ωB97M-V": 3.28}, {"member": "Cl", "note": "[Zn with 1 Cl] → [vacancy] + ZnFCl. Around the vacancy, 1 of the surface's own O has changed site. That state's energy includes this, on which the methods can differ much. The whole face can rebuild to a lower form.", "r²SCAN+rVV10": 2.68, "HSE06-D3(BJ)": 2.56, "rev-vdW-DF2": 2.15, "RPBE": 1.15, "ωB97M-V": 2.56}, {"member": "C₂H₅", "note": "[Zn with 1 C₂H₅] → [vacancy] + ZnF(C₂H₅). With 1 C₂H₅, 1 of the surface's own O has changed site. That state's energy includes this, on which the methods can differ much. With 1 C₂H₅, the Zn atom has moved 4.5 Å from its site, and is already partly removed. Around the vacancy, 1 of the surface's own O has changed site. That state's energy includes this, on which the methods can differ much. The whole face can rebuild to a lower form.", "r²SCAN+rVV10": 2.15, "HSE06-D3(BJ)": 1.94, "rev-vdW-DF2": 1.69, "RPBE": 0.88}, {"member": "H", "note": "[Zn with 1 H] → [vacancy] + ZnHF. With 1 H, 1 of the surface's own O has changed site. That state's energy includes this, on which the methods can differ much. With 1 H, the Zn atom has moved 4.3 Å from its site, and is already partly removed. Around the vacancy, 1 of the surface's own O has changed site. That state's energy includes this, on which the methods can differ much. By a learned potential, the surface with 1 H on its Zn atom and 1 F fewer is metastable by about 0.7 eV. The whole face can rebuild to a lower form.", "r²SCAN+rVV10": 2.17, "HSE06-D3(BJ)": 2.05, "rev-vdW-DF2": 1.66, "RPBE": 1.09, "ωB97M-V": 2.02}, {"member": "HCOO", "note": "[Zn with 1 HCOO] → [vacancy] + ZnF(HCOO). With 1 HCOO, 1 of the surface's own O has changed site. That state's energy includes this, on which the methods can differ much. With 1 HCOO, the Zn atom has moved 4.7 Å from its site, and is already partly removed. Around the vacancy, 1 of the surface's own O has changed site. That state's energy includes this, on which the methods can differ much. The whole face can rebuild to a lower form.", "r²SCAN+rVV10": 3.28, "HSE06-D3(BJ)": 3.01, "rev-vdW-DF2": 2.6, "RPBE": 1.38, "ωB97M-V": 3.19}, {"member": "I", "note": "[Zn with 1 I] → [vacancy] + ZnFI. Around the vacancy, 1 of the surface's own O has changed site. That state's energy includes this, on which the methods can differ much. The whole face can rebuild to a lower form.", "r²SCAN+rVV10": 2.71, "HSE06-D3(BJ)": 2.67, "rev-vdW-DF2": 2.18, "RPBE": 1.04, "ωB97M-V": 2.58}, {"member": "Me₂amd", "note": "[Zn with 1 Me₂amd] → [vacancy] + ZnF(Me₂amd). With 1 Me₂amd, 1 of the surface's own O has changed site. That state's energy includes this, on which the methods can differ much. With 1 Me₂amd, the Zn atom has moved 4.6 Å from its site, and is already partly removed. Around the vacancy, 1 of the surface's own O has changed site. That state's energy includes this, on which the methods can differ much. The whole face can rebuild to a lower form.", "r²SCAN+rVV10": 3.38, "HSE06-D3(BJ)": 3.09, "rev-vdW-DF2": 2.73, "RPBE": 1.07, "ωB97M-V": 3.29}, {"member": "NH₂", "note": "[Zn with 1 NH₂] → [vacancy] + ZnF(NH₂). Around the vacancy, 1 of the surface's own O has changed site. That state's energy includes this, on which the methods can differ much. The whole face can rebuild to a lower form.", "r²SCAN+rVV10": 3.22, "HSE06-D3(BJ)": 3.1, "rev-vdW-DF2": 2.75, "RPBE": 1.84, "ωB97M-V": 3.15}, {"member": "NMe₂", "note": "[Zn with 1 NMe₂] → [vacancy] + ZnF(NMe₂). With 1 NMe₂, 1 of the surface's own O has changed site. That state's energy includes this, on which the methods can differ much. Around the vacancy, 1 of the surface's own O has changed site. That state's energy includes this, on which the methods can differ much. The whole face can rebuild to a lower form.", "r²SCAN+rVV10": 3.39, "HSE06-D3(BJ)": 3.09, "rev-vdW-DF2": 2.75, "RPBE": 1.19, "ωB97M-V": 3.37}, {"member": "OCH₃", "note": "[Zn with 1 OCH₃] → [vacancy] + ZnF(OCH₃). Around the vacancy, 1 of the surface's own O has changed site. That state's energy includes this, on which the methods can differ much. The whole face can rebuild to a lower form.", "r²SCAN+rVV10": 3.16, "HSE06-D3(BJ)": 3.02, "rev-vdW-DF2": 2.64, "RPBE": 1.6, "ωB97M-V": 3.13}, {"member": "OH", "note": "[Zn with 1 OH] → [vacancy] + ZnF(OH). Around the vacancy, 1 of the surface's own O has changed site. That state's energy includes this, on which the methods can differ much. The whole face can rebuild to a lower form.", "r²SCAN+rVV10": 3.04, "HSE06-D3(BJ)": 2.9, "rev-vdW-DF2": 2.51, "RPBE": 1.62, "ωB97M-V": 2.99}, {"member": "OiPr", "note": "[Zn with 1 OiPr] → [vacancy] + ZnF(OiPr). Around the vacancy, 1 of the surface's own O has changed site. That state's energy includes this, on which the methods can differ much. The whole face can rebuild to a lower form.", "r²SCAN+rVV10": 3.32, "HSE06-D3(BJ)": 3.17, "rev-vdW-DF2": 2.76, "RPBE": 1.44, "ωB97M-V": 3.31}, {"member": "SCH₃", "note": "[Zn with 1 SCH₃] → [vacancy] + ZnF(SCH₃). Around the vacancy, 1 of the surface's own O has changed site. That state's energy includes this, on which the methods can differ much. The whole face can rebuild to a lower form.", "r²SCAN+rVV10": 3.14, "HSE06-D3(BJ)": 3.06, "rev-vdW-DF2": 2.64, "RPBE": 1.5, "ωB97M-V": 3.02}, {"member": "acac", "note": "[Zn with 1 acac] → [vacancy] + ZnF(acac). With 1 acac, 1 of the surface's own O has changed site. That state's energy includes this, on which the methods can differ much. Around the vacancy, 1 of the surface's own O has changed site. That state's energy includes this, on which the methods can differ much. The whole face can rebuild to a lower form.", "r²SCAN+rVV10": 3.44, "HSE06-D3(BJ)": 3.08, "rev-vdW-DF2": 2.71, "RPBE": 0.74, "ωB97M-V": 3.41}, {"member": "acnac", "note": "[Zn with 1 acnac] → [vacancy] + ZnF(acnac). With 1 acnac, 1 of the surface's own O has changed site. That state's energy includes this, on which the methods can differ much. With 1 acnac, the Zn atom has moved 4.7 Å from its site, and is already partly removed. Around the vacancy, 1 of the surface's own O has changed site. That state's energy includes this, on which the methods can differ much. The whole face can rebuild to a lower form.", "r²SCAN+rVV10": 3.2, "HSE06-D3(BJ)": 2.81, "rev-vdW-DF2": 2.4, "RPBE": 0.37, "ωB97M-V": 3.12}, {"member": "dmae", "note": "[Zn with 1 dmae] → [vacancy] + ZnF(dmae). With 1 dmae, 1 of the surface's own O has changed site. That state's energy includes this, on which the methods can differ much. With 1 dmae, the Zn atom has moved 4.4 Å from its site, and is already partly removed. Around the vacancy, 1 of the surface's own O has changed site. That state's energy includes this, on which the methods can differ much. The whole face can rebuild to a lower form.", "r²SCAN+rVV10": 3.69, "HSE06-D3(BJ)": 3.32, "rev-vdW-DF2": 2.93, "ωB97M-V": 3.66}, {"member": "hfac", "note": "[Zn with 1 hfac] → [vacancy] + ZnF(hfac). With 1 hfac, 1 of the surface's own O has changed site. That state's energy includes this, on which the methods can differ much. Around the vacancy, 1 of the surface's own O has changed site. That state's energy includes this, on which the methods can differ much. The whole face can rebuild to a lower form.", "r²SCAN+rVV10": 2.95, "HSE06-D3(BJ)": 2.51, "rev-vdW-DF2": 2.16, "RPBE": 0.4, "ωB97M-V": 2.88}, {"member": "tfac", "note": "[Zn with 1 tfac] → [vacancy] + ZnF(tfac). With 1 tfac, 1 of the surface's own O has changed site. That state's energy includes this, on which the methods can differ much. Around the vacancy, 1 of the surface's own O has changed site. That state's energy includes this, on which the methods can differ much. The whole face can rebuild to a lower form.", "r²SCAN+rVV10": 3.22, "HSE06-D3(BJ)": 2.84, "rev-vdW-DF2": 2.48, "RPBE": 0.58, "ωB97M-V": 3.17}]}, {"quantity": "the energy of the whole removal from this site, in eV", "methods_and_checks": ["A model of a step in thermal atomic layer etching. Materials and reagents are varied systematically, so this pair needn't be a known or workable etch. Each value is the energy of its equation's right side less the left, so a large positive one is a very unfavourable step. What isn't in square brackets is a gas. Each gas is the one written molecule, though some would condense or form dimers, as those of Al and Ga do strongly. Plane-wave PAW DFT, with no zero-point terms. Learned potentials proposed the structures, r²SCAN+rVV10 converged them, and any other method is a single point on those. RPBE has no dispersion term, so can put a state that dispersion binds, as it does a large adsorbed molecule, far too high. This sort missed our check against the temperatures at which chlorosilanes and TiCl₄ begin to etch fluoride powders, which tests only an order. Over 17 cases, the energy of an atom's whole removal from one flat face in r²SCAN+rVV10 put 28 of 38 like pairs (74%) in the measured order, where the mark was 75% and chance gives 50%. Those cases rest on seven slabs, and no other ligand or sort of surface was tested. With two or more ligands on the atom, one search alone can miss a far lower form. "], "members": [{"member": "Br", "note": "[surface] + HBr → [vacancy] + ZnFBr + HF. Around the vacancy, 1 of the surface's own O has changed site. That state's energy includes this, on which the methods can differ much. The whole face can rebuild to a lower form.", "r²SCAN+rVV10": 1.92, "HSE06-D3(BJ)": 1.67, "rev-vdW-DF2": 1.43, "RPBE": 0.61, "ωB97M-V": 1.81}, {"member": "CF₃COO", "note": "[surface] + CF₃COOH → [vacancy] + ZnF(CF₃COO) + HF. Around the vacancy, 1 of the surface's own O has changed site. That state's energy includes this, on which the methods can differ much. The whole face can rebuild to a lower form.", "r²SCAN+rVV10": 2.63, "HSE06-D3(BJ)": 2.46, "rev-vdW-DF2": 2.17, "RPBE": 1.42, "ωB97M-V": 2.54}, {"member": "CH₃", "note": "[surface] + CH₄ → [vacancy] + ZnF(CH₃) + HF. Around the vacancy, 1 of the surface's own O has changed site. That state's energy includes this, on which the methods can differ much. The whole face can rebuild to a lower form.", "r²SCAN+rVV10": 3.38, "HSE06-D3(BJ)": 3.14, "rev-vdW-DF2": 2.76, "RPBE": 1.98, "ωB97M-V": 3.27}, {"member": "CH₃COO", "note": "[surface] + CH₃COOH → [vacancy] + ZnF(CH₃COO) + HF. Around the vacancy, 1 of the surface's own O has changed site. That state's energy includes this, on which the methods can differ much. The whole face can rebuild to a lower form.", "r²SCAN+rVV10": 2.55, "HSE06-D3(BJ)": 2.37, "rev-vdW-DF2": 2.08, "RPBE": 1.36, "ωB97M-V": 2.46}, {"member": "Cl", "note": "[surface] + HCl → [vacancy] + ZnFCl + HF. Around the vacancy, 1 of the surface's own O has changed site. That state's energy includes this, on which the methods can differ much. The whole face can rebuild to a lower form.", "r²SCAN+rVV10": 2.1, "HSE06-D3(BJ)": 1.86, "rev-vdW-DF2": 1.6, "RPBE": 0.78, "ωB97M-V": 1.99}, {"member": "C₂H₅", "note": "[surface] + C₂H₆ → [vacancy] + ZnF(C₂H₅) + HF. Around the vacancy, 1 of the surface's own O has changed site. That state's energy includes this, on which the methods can differ much. The whole face can rebuild to a lower form.", "r²SCAN+rVV10": 3.48, "HSE06-D3(BJ)": 3.25, "rev-vdW-DF2": 2.85, "RPBE": 2.08, "ωB97M-V": 3.38}, {"member": "H", "note": "[surface] + H₂ → [vacancy] + ZnHF + HF. Around the vacancy, 1 of the surface's own O has changed site. That state's energy includes this, on which the methods can differ much. The whole face can rebuild to a lower form.", "r²SCAN+rVV10": 3.01, "HSE06-D3(BJ)": 2.74, "rev-vdW-DF2": 2.43, "RPBE": 1.58, "ωB97M-V": 2.86}, {"member": "HCOO", "note": "[surface] + HCOOH → [vacancy] + ZnF(HCOO) + HF. Around the vacancy, 1 of the surface's own O has changed site. That state's energy includes this, on which the methods can differ much. The whole face can rebuild to a lower form.", "r²SCAN+rVV10": 2.59, "HSE06-D3(BJ)": 2.41, "rev-vdW-DF2": 2.12, "RPBE": 1.39, "ωB97M-V": 2.5}, {"member": "I", "note": "[surface] + HI → [vacancy] + ZnFI + HF. Around the vacancy, 1 of the surface's own O has changed site. That state's energy includes this, on which the methods can differ much. The whole face can rebuild to a lower form.", "r²SCAN+rVV10": 1.82, "HSE06-D3(BJ)": 1.56, "rev-vdW-DF2": 1.34, "RPBE": 0.51, "ωB97M-V": 1.71}, {"member": "Me₂amd", "note": "[surface] + H(Me₂amd) → [vacancy] + ZnF(Me₂amd) + HF. Around the vacancy, 1 of the surface's own O has changed site. That state's energy includes this, on which the methods can differ much. The whole face can rebuild to a lower form.", "r²SCAN+rVV10": 2.62, "HSE06-D3(BJ)": 2.41, "rev-vdW-DF2": 2.14, "RPBE": 1.44, "ωB97M-V": 2.54}, {"member": "NH₂", "note": "[surface] + NH₃ → [vacancy] + ZnF(NH₂) + HF. Around the vacancy, 1 of the surface's own O has changed site. That state's energy includes this, on which the methods can differ much. The whole face can rebuild to a lower form.", "r²SCAN+rVV10": 3.22, "HSE06-D3(BJ)": 3.01, "rev-vdW-DF2": 2.63, "RPBE": 1.86, "ωB97M-V": 3.13}, {"member": "NMe₂", "note": "[surface] + HNMe₂ → [vacancy] + ZnF(NMe₂) + HF. Around the vacancy, 1 of the surface's own O has changed site. That state's energy includes this, on which the methods can differ much. The whole face can rebuild to a lower form.", "r²SCAN+rVV10": 3.33, "HSE06-D3(BJ)": 3.14, "rev-vdW-DF2": 2.73, "RPBE": 2.02, "ωB97M-V": 3.26}, {"member": "OCH₃", "note": "[surface] + CH₃OH → [vacancy] + ZnF(OCH₃) + HF. Around the vacancy, 1 of the surface's own O has changed site. That state's energy includes this, on which the methods can differ much. The whole face can rebuild to a lower form.", "r²SCAN+rVV10": 3.12, "HSE06-D3(BJ)": 2.96, "rev-vdW-DF2": 2.54, "RPBE": 1.79, "ωB97M-V": 3.07}, {"member": "OH", "note": "[surface] + H₂O → [vacancy] + ZnF(OH) + HF. Around the vacancy, 1 of the surface's own O has changed site. That state's energy includes this, on which the methods can differ much. The whole face can rebuild to a lower form.", "r²SCAN+rVV10": 3.05, "HSE06-D3(BJ)": 2.87, "rev-vdW-DF2": 2.47, "RPBE": 1.7, "ωB97M-V": 2.97}, {"member": "OiPr", "note": "[surface] + iPrOH → [vacancy] + ZnF(OiPr) + HF. Around the vacancy, 1 of the surface's own O has changed site. That state's energy includes this, on which the methods can differ much. The whole face can rebuild to a lower form.", "r²SCAN+rVV10": 3.03, "HSE06-D3(BJ)": 2.88, "rev-vdW-DF2": 2.47, "RPBE": 1.77, "ωB97M-V": 2.99}, {"member": "SCH₃", "note": "[surface] + CH₃SH → [vacancy] + ZnF(SCH₃) + HF. Around the vacancy, 1 of the surface's own O has changed site. That state's energy includes this, on which the methods can differ much. The whole face can rebuild to a lower form.", "r²SCAN+rVV10": 2.48, "HSE06-D3(BJ)": 2.25, "rev-vdW-DF2": 1.94, "RPBE": 1.14, "ωB97M-V": 2.42}, {"member": "acac", "note": "[surface] + Hacac → [vacancy] + ZnF(acac) + HF. Around the vacancy, 1 of the surface's own O has changed site. That state's energy includes this, on which the methods can differ much. The whole face can rebuild to a lower form.", "r²SCAN+rVV10": 2.22, "HSE06-D3(BJ)": 2.04, "rev-vdW-DF2": 1.83, "RPBE": 1.14, "ωB97M-V": 2.09}, {"member": "acnac", "note": "[surface] + Hacnac → [vacancy] + ZnF(acnac) + HF. Around the vacancy, 1 of the surface's own O has changed site. That state's energy includes this, on which the methods can differ much. The whole face can rebuild to a lower form.", "r²SCAN+rVV10": 2.15, "HSE06-D3(BJ)": 1.98, "rev-vdW-DF2": 1.76, "RPBE": 1.09, "ωB97M-V": 2.07}, {"member": "dmae", "note": "[surface] + Hdmae → [vacancy] + ZnF(dmae) + HF. Around the vacancy, 1 of the surface's own O has changed site. That state's energy includes this, on which the methods can differ much. The whole face can rebuild to a lower form.", "r²SCAN+rVV10": 2.41, "HSE06-D3(BJ)": 2.29, "rev-vdW-DF2": 1.95, "RPBE": 1.37, "ωB97M-V": 2.38}, {"member": "hfac", "note": "[surface] + Hhfac → [vacancy] + ZnF(hfac) + HF. Around the vacancy, 1 of the surface's own O has changed site. That state's energy includes this, on which the methods can differ much. The whole face can rebuild to a lower form.", "r²SCAN+rVV10": 2.25, "HSE06-D3(BJ)": 2.07, "rev-vdW-DF2": 1.86, "RPBE": 1.17, "ωB97M-V": 2.14}, {"member": "tfac", "note": "[surface] + Htfac → [vacancy] + ZnF(tfac) + HF. Around the vacancy, 1 of the surface's own O has changed site. That state's energy includes this, on which the methods can differ much. The whole face can rebuild to a lower form.", "r²SCAN+rVV10": 2.27, "HSE06-D3(BJ)": 2.08, "rev-vdW-DF2": 1.88, "RPBE": 1.19, "ωB97M-V": 2.14}], "agreement": {"margin": 0.03, "all methods but RPBE": {"on_each_member's_sign": {"agree": 21, "disagree": 0}, "on_each_pair's_order": {"agree": 201, "disagree": 1, "too_close_to_tell": 8}}, "all methods": {"on_each_member's_sign": {"agree": 21, "disagree": 0}, "on_each_pair's_order": {"agree": 193, "disagree": 3, "too_close_to_tell": 14}}, "HSE06-D3(BJ) against r²SCAN+rVV10": {"on_each_member's_sign": {"agree": 21, "disagree": 0}, "on_each_pair's_order": {"agree": 202, "disagree": 1, "too_close_to_tell": 7}, "mean_difference": -0.2, "mean_absolute_difference_as_percent_of_the_mean_size": 7.5, "mean_absolute_difference_in_changes_between_members_as_percent_of_their_mean_size": 7.7}, "rev-vdW-DF2 against r²SCAN+rVV10": {"on_each_member's_sign": {"agree": 21, "disagree": 0}, "on_each_pair's_order": {"agree": 202, "disagree": 0, "too_close_to_tell": 8}, "mean_difference": -0.507, "mean_absolute_difference_as_percent_of_the_mean_size": 19.1, "mean_absolute_difference_in_changes_between_members_as_percent_of_their_mean_size": 15.8}, "ωB97M-V against r²SCAN+rVV10": {"on_each_member's_sign": {"agree": 21, "disagree": 0}, "on_each_pair's_order": {"agree": 202, "disagree": 0, "too_close_to_tell": 8}, "mean_difference": -0.091, "mean_absolute_difference_as_percent_of_the_mean_size": 3.4, "mean_absolute_difference_in_changes_between_members_as_percent_of_their_mean_size": 5.9}, "RPBE against r²SCAN+rVV10": {"on_each_member's_sign": {"agree": 21, "disagree": 0}, "on_each_pair's_order": {"agree": 194, "disagree": 3, "too_close_to_tell": 13}, "mean_absolute_difference_as_percent_of_the_mean_size": 47.2, "mean_absolute_difference_in_changes_between_members_as_percent_of_their_mean_size": 24.4}}}]}